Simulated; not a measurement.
{"formula": "SrY2F8", "space_group": "P4/mmm", "property": "spin–orbit splittings at the band edges", "method": {"name": "r²SCAN with spin–orbit coupling", "program": "dft", "known_error": "In our tests on 11 semiconductors with no atom heavier than tellurium, r²SCAN's split-off energies were typically 5% under the measured ones (in Carrier and Wei, arXiv:cond-mat/0403409), while its gaps are usually too narrow, and its spin splittings have had only one test against measurement (Sakano et al., arXiv:1205.3005)."}, "notes": ["The bands, and so the gap, were made self-consistent with spin–orbit coupling, with no atom moved.", "The crystal has an inversion, which with time reversal keeps every level twofold, so no band's spins are split.", "The remaining notes are on the crystal's structure and ground state.", "The gap of a halide in r²SCAN is typically 25 to 35% too narrow, by our tests."], "caution": "The crystal's structure or ground state is in some doubt; see the notes after the results.", "values": {"r²SCAN_gap_without_the_coupling_eV": 7.54, "r²SCAN_gap_with_the_coupling_eV": 7.54, "valence_top_at": "Γ", "conduction_bottom_at": "Γ", "valence_spin_splitting_meV": 0, "valence_spin_splitting_coefficient_α_eV_Å": 0, "conduction_spin_splitting_meV": 0, "conduction_spin_splitting_coefficient_α_eV_Å": 0}, "structure": {"cell": {"a": 5.383, "c": 5.855}, "sites": [["Sr", "1a", 0, 0, 0], ["Y", "2e", 0, 0.5, 0.5], ["F", "8r", 0.2444, 0.2444, 0.2843]], "relaxed_in": "r²SCAN", "starting_structure": "a calculated one from the Alexandria database"}, "ground_state": {"method": "r²SCAN", "program": "dft", "energy_above_hull_meV_per_atom": 91, "magnetic_order": "none"}, "notes_on_the_results": {"notes": ["Without the coupling, neither edge is a threefold level that lies clear of the other bands, so no split-off energy is given.", "The remaining notes are on the crystal's structure and ground state.", "Another structure of this formula, one built by analogy with a form of BaY₂F₈, in space group C2/m, lies 68 meV per atom below the crystal."]}, "run_times": {"this_property": ["r²SCAN+SOC single point with band energies (11 atoms, 54 k-points, with a search for the band edges over many further k-points): 8 s on 16 vCPUs (AMD EPYC)."]}}